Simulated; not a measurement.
{"formula": "HfCr2", "space_group": "Fd-3m", "property": "phonon spectrum", "method": {"name": "harmonic phonons by finite displacements in r²SCAN", "program": "The DFT code for the forces and phonopy 4.13 for the interpolation, with our own scripts for the force constants and sums", "known_error": "In our tests on crystals that r²SCAN makes magnetic metals, the highest optical frequency at Γ, without any longitudinal shift, was typically 4% from the measured one and at worst 19% (12 crystals), but it gave a stable ferromagnet (hcp Co) a large imaginary mode in two programs."}, "notes": ["The force constants are from frozen waves at 9 distinct wavevectors, on a superlattice that is at least 14 Å across.", "Its magnetic state has less symmetry than its space group, as has any distortion that comes with it, which can split modes, and where it makes two kinds of one named point, the softer is listed.", "The electrons are smeared by 0.15 eV, which weakens any anomaly that comes from the Fermi surface.", "The sums over the modes are given whether or not the crystal survives to each temperature, and leave out anharmonicity, thermal expansion, the electrons' part and the spins' part.", "The k-points can move a metal's low modes far: in our tests a denser mesh raised one by half in one metal, and made a large imaginary one real in another.", "An instability that the Fermi surface causes between the calculated wavevectors could be missed, as could a weak one to a uniform strain.", "The Debye temperature is that of a Debye spectrum with the same mean frequency, and can lie far from the usual one, which rests on the sound waves.", "The dispersion's lines are in the reciprocal axes of the conventional cell, and run from Γ up to the wave that doubles the primitive cell. A point with * is interpolated, which is least sure for the lowest branches, and can make a real mode imaginary. The moments make some equivalent directions unlike. Each line is only one of those, and its indices don't say which.", "The values leave out spin–orbit coupling.", "The remaining notes are on the crystal's structure and ground state.", "r²SCAN puts the magnetic metals Cr, Fe and Co too low in energy beside many of their compounds, so one that has been made can seem unstable, most of all where that element is among its competing phases.", "r²SCAN can give a metal moments that are too large, or that the real one lacks, and can choose the wrong order."], "caution": "The crystal's structure or ground state is in some doubt; see the notes after the results.", "values": {"has_imaginary_modes": false, "highest_frequency_cm-1": 332, "optical_frequencies_at_gamma_cm-1": [135, 135, 142, 154, 154, 157, 216, 219, 221, 221, 228, 240, 276, 276, 332], "frequencies_at_zone_boundary_cm-1": {"L": [81, 85, 116, 116, 118, 122, 154, 158, 204, 206, 211, 215, 221, 223, 228, 235, 262, 308], "X": [89, 99, 113, 121, 122, 122, 163, 177, 202, 202, 216, 216, 218, 221, 222, 230, 262, 262]}, "dispersion_cm-1": {"(ζ, 0, 0)": {"ζ = 0": [0, 0, 0, 135, 135, 142, 154, 154, 157, 216, 219, 221, 221, 228, 240, 275, 275, 332], "ζ = 1/4*": [30, 31, 43, 130, 135, 140, 155, 157, 157, 214, 219, 220, 221, 230, 240, 267, 274, 327], "ζ = 1/2": [59, 62, 81, 122, 130, 135, 159, 160, 165, 212, 218, 218, 218, 230, 242, 253, 263, 310], "ζ = 3/4*": [81, 87, 109, 115, 124, 129, 163, 173, 174, 214, 215, 215, 216, 224, 236, 244, 248, 285], "ζ = 1": [89, 99, 113, 121, 122, 122, 163, 177, 202, 202, 216, 216, 218, 221, 222, 230, 262, 262]}, "(ζ, ζ, 0)": {"ζ = 0": [0, 0, 0, 135, 135, 142, 154, 154, 157, 216, 219, 221, 221, 228, 240, 275, 275, 332], "ζ = 1/4*": [41, 43, 63, 128, 132, 138, 153, 157, 165, 217, 218, 219, 220, 226, 237, 264, 273, 323], "ζ = 1/2*": [77, 81, 105, 120, 127, 130, 151, 165, 179, 211, 212, 215, 219, 227, 230, 242, 266, 303], "ζ = 3/4*": [94, 100, 114, 116, 124, 129, 158, 175, 190, 198, 205, 211, 212, 215, 230, 238, 270, 289], "ζ = 1": [96, 98, 120, 120, 121, 123, 158, 180, 193, 197, 204, 207, 214, 220, 222, 229, 276, 290]}, "(ζ, ζ, ζ)": {"ζ = 0": [0, 0, 0, 135, 135, 142, 154, 154, 157, 216, 219, 221, 221, 228, 240, 275, 275, 332], "ζ = 1/8*": [24, 27, 41, 132, 134, 140, 154, 155, 160, 217, 218, 221, 221, 227, 239, 271, 275, 329], "ζ = 1/4*": [48, 53, 77, 127, 130, 135, 155, 156, 170, 216, 218, 219, 220, 224, 235, 261, 271, 320], "ζ = 3/8*": [70, 75, 102, 122, 123, 128, 154, 157, 187, 211, 215, 217, 221, 223, 229, 246, 265, 311], "ζ = 1/2": [81, 85, 116, 116, 118, 122, 154, 158, 204, 206, 211, 215, 221, 223, 228, 235, 262, 308]}}, "density_of_states": {"bin_width_cm-1": 20, "percent_of_modes": [0, 0, 1, 3, 7, 8, 13, 7, 6, 5, 20, 14, 4, 5, 2, 2, 0]}, "mean_frequency_cm-1": 181, "mean_frequency_by_element_cm-1": {"Hf": 115, "Cr": 214}, "debye_temperature_of_the_mean_frequency_K": 347, "widest_gap_cm-1": 9, "branch_groups": [{"branches": 6, "range_cm-1": [0, 142], "kinetic_energy_percent": {"Hf": 90, "Cr": 10}}, {"branches": 12, "range_cm-1": [151, 332], "kinetic_energy_percent": {"Cr": 95}}], "zero_point_energy_meV_per_atom": 33.6, "vibrational_free_energy_meV_per_atom": {"50 K": 33, "100 K": 30, "200 K": 14, "298 K": -14, "600 K": -140, "1000 K": -367}, "vibrational_entropy_J_per_K_mol_atoms": {"50 K": 2.3, "100 K": 9.3, "200 K": 22.1, "298 K": 31.1, "600 K": 47.9, "1000 K": 60.5}, "isochoric_heat_capacity_J_per_K_mol_atoms": {"50 K": 5.6, "100 K": 14.7, "200 K": 21.5, "298 K": 23.3, "600 K": 24.5, "1000 K": 24.8}, "isochoric_specific_heat_at_298_K_J_per_g_K": 0.247, "mean_on_site_force_constant_N_per_m": {"Hf": 150, "Cr": 147}, "rms_displacement_along_one_axis_at_298_K_Å": {"Hf": 0.066, "Cr": 0.068}, "rms_displacement_along_one_axis_at_0_K_Å": {"Hf": 0.03, "Cr": 0.041}}, "structure": {"origin_choice": 2, "cell": {"a": 7.223}, "sites": [["Hf", "8a", 0.125, 0.125, 0.125], ["Cr", "16d", 0.5, 0.5, 0.5]], "relaxed_in": "r²SCAN", "starting_structure": "a calculated one from the Materials Project"}, "ground_state": {"method": "r²SCAN", "program": "dft", "energy_above_hull_meV_per_atom": 85, "magnetic_order": "antiferromagnetic"}, "notes_on_the_results": {"notes": ["The zone's boundary is listed only where a wave doubles the cell. The softest mode there has 93% of its kinetic energy on Hf, and moves the atoms mostly across the wavevector. Hf moves furthest.", "The forces are those of its calculated antiferromagnetic order at 0 K.", "The remaining notes are on the crystal's structure and ground state.", "In its magnetic order, a distortion strains the crystal by up to 2.7% and shifts atoms by up to 0.03 Å, which is averaged out in the structure that is given."]}, "run_times": {"this_property": ["r²SCAN single point, 53 runs (spin-polarised): from 26 s (12 atoms, 512 k-points) to 16 min (48 atoms, 128 k-points) on 16 vCPUs, summing to 6.7 h.", "phonopy, phonon spectrum and thermal properties from given force constants (6 atoms): 1 s on 4 vCPUs (Intel Xeon).", "phonopy, phonon density of states from given force constants (6 atoms): 1 s on 4 vCPUs (Intel Xeon).", "phonopy, phonon dispersion from given force constants (6 atoms): 2 s on 4 vCPUs (Intel Xeon).", "Together these used 106 vCPU-hours."]}}